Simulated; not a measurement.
{"formula": "Mg6CrVO8", "space_group": "P4/mmm", "property": "magnetic ground state among collinear orders", "method": {"name": "r²SCAN", "program": "dft", "known_error": "On oxides and halides that come out as metals without a U in our tests, it told rightly whether a magnet has a net moment or is an antiferromagnet in 25 of 44, and gave moments to 32 of 38 that have no magnetic order. Its competing phases and elements may have used any of our builds. Put on one zero, their energies agreed within 0.13 meV per atom in nine of ten, but about one magnetic run in fifty ended in another state."}, "notes": ["The moments are spins alone, and a site's is that within a sphere whose radius is about 0.4 of its atom's shortest bond.", "A label such as O2 counts that element's sites, in the structure's order.", "Plain r²SCAN's moments in the antiferromagnetic metals that we tested were about right where the measured ones are large, but 1 to 2 μB too high where those are about 2 μB or less. Plain r²SCAN also gives moments, small or large, to many metals that have no magnetic order.", "Without a U, r²SCAN can turn an insulating oxide or halide with moments into a metal.", "r²SCAN puts the magnetic metals Cr, Fe and Co too low in energy beside many of their compounds, so this crystal's energy above the hull may be too high."], "caution": "Some of these results are doubtful; see the notes after them.", "structure": {"cell": {"a": 4.251, "c": 8.463}, "sites": [["Mg", "1a", 0, 0, 0], ["Mg", "1b", 0, 0, 0.5], ["Mg", "4i", 0, 0.5, 0.2496], ["Cr", "1c", 0.5, 0.5, 0], ["V", "1d", 0.5, 0.5, 0.5], ["O", "2e", 0, 0.5, 0.5], ["O", "2f", 0, 0.5, 0], ["O", "2g", 0, 0, 0.2501], ["O", "2h", 0.5, 0.5, 0.249]], "relaxed_in": "r²SCAN", "starting_structure": "a calculated one from the Materials Project"}, "values": {"magnetic_order": "antiferromagnetic", "kind_of_order_is_decided_in_this_method": true, "net_moment_μB_per_formula_unit": 0.0, "site_moments_μB": {"Cr": [3.18, -3.18], "V": [2.16, -2.16], "O2": [0.03, -0.03], "O4": [0.03, -0.03, 0.0]}, "list_of_orders": [{"order": "the ground state's order (spins opposed in half of the Cr–V pairs at 4.24 Å, none of the Cr–Cr pairs at 4.25 Å and all of the V–V pairs at 4.25 Å)", "energy_meV_per_magnetic_atom": -58}, {"order": "Cr opposed to V (spins opposed in all of the Cr–V pairs at 4.24 Å, none of the Cr–Cr pairs at 4.25 Å and none of the V–V pairs at 4.25 Å)", "energy_meV_per_magnetic_atom": -22}, {"order": "spins opposed in half of the Cr–V pairs at 4.24 Å, none of the Cr–Cr pairs at 4.25 Å and none of the V–V pairs at 4.25 Å", "energy_meV_per_magnetic_atom": -13.1}, {"order": "parallel spins", "energy_meV_per_magnetic_atom": 0}, {"order": "spins opposed in all of the Cr–V pairs at 4.24 Å, all of the Cr–Cr pairs at 4.25 Å and all of the V–V pairs at 4.25 Å", "energy_meV_per_magnetic_atom": 54}]}, "ground_state": {"method": "r²SCAN", "program": "dft", "energy_above_hull_meV_per_atom": 93}, "notes_on_the_results": {"notes": ["By their coarse meshes of k-points, the list's energies can be several meV off.", "Another structure of this formula, one from the Materials Project in space group P4/mmm too but with its atoms arranged differently, lies 10 meV per atom below the crystal.", "Spins are opposed in half of the Cr–V pairs at 4.23 Å and in none of the Cr–Cr pairs at 4.25 Å. The pairs that O bridges at over 140° are Cr–O–V at 4.23 Å (180°), half opposed; Cr–O–Cr at 4.25 Å (180°), all parallel; and V–O–V at 4.25 Å (180°), all opposed.", "This is the lowest state found from ten collinear starts. The list's distances and energies, per Cr or V atom, are from rougher runs with fewer k-points, on the structure relaxed from parallel spins. With the two compared states relaxed and with the full k-points, this state lies 59 meV per Cr or V atom below parallel spins. The list leaves out further states, from +26 up.", "In its magnetic order, a distortion shifts atoms by up to 0.01 Å, which is averaged out in the structure that is given."]}}